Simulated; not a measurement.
{"material": "amorphous SiO₂/largely crystalline HfO₂ with an oxide layer of 75% La and 25% Sm", "family": "dipole layers between amorphous silica and largely crystalline hafnia", "design": {"dopant": "La", "codopant": "Sm", "share": 25}, "added_cations_1e14_per_cm2": {"La": 5.44, "Sm": 1.81}, "method": "Learned potentials made this structure. NEP89 quenched the two films, and PET-MAD relaxed them, and then, with every mass set to 25 u, melted the middle of the stack at 5000 K, held it at 3200 K for 4.5 ps, cooled it to 1400 K in 9 ps and then to 100 K, and relaxed it. r²SCAN in our DFT code at 500 eV (PAW, Γ point, dipole correction) then relaxed it for up to 12 steps, towards 0.12 eV/Å. Atoms tagged 0 stayed where the potentials put them, and those tagged 2 moved as one body. The undoped stacks' and crystalline oxides' values were calculated beforehand in our DFT code, with the same PAW files. A threshold shift is the vacuum step of a blank, which is the same stack with a layer of HfO₂, less this stack's. The learned potential is poor for open 4f shells, so it melted Y in place of Sm, and only the DFT relaxation tells the two apart. There Sm is trivalent, with its 4f electrons held in the core, so their levels are left out of the gap.", "check_against_measurements": "This method missed its check: for six elements, differences between mean shifts were 0.32 V off, where 0.25 was allowed and predicting no change gives 0.44. That supports a large change's direction, and not its size. The other quantities are unchecked. No measured shift was compared for Sm.", "limits": "There is no silicon channel, gate metal or fixed charge, and the layer was put at the interface by hand. The potentials have no explicit long-range electrostatics. PET-MAD's energies favour large dipoles more than r²SCAN's do, so it probably exaggerates differences between layers. The slab's free faces can set its gap. The melt's height is fixed by an assumed volume for each oxide, which the added thickness mostly repeats.", "note": "This is one small glass. Its step scatters from glass to glass by 0.6 to 1.2 V, depending on the layer, so only the mean of many is a prediction. A state's shares are as our DFT code divides it among the atoms, and another division would give other shares.", "caution": "Some of these results are doubtful; see the notes after them.", "zero_of_the_shifts": "The blank only adds HfO₂ to HfO₂, which should shift nothing, yet its vacuum step lies 0.26 ± 0.05 V from that of the stack with no layer, for an unknown cause. So the zero of these shifts is unsure by about that much, and those from the blank were mostly more negative than the measured ones.", "threshold_shift_of_all_cells_V": {"mean": -0.629, "standard_error": 0.072, "cells": 127, "mean_from_the_stack_with_no_layer": -0.373}, "r2SCAN": {"vacuum_step_hafnia_less_silica_eV": 0.117, "slab_gap_eV": 3.872, "highest_filled_state_shares": {"Si": 0.0, "O": 0.94, "Hf": 0.03, "La": 0.03, "Sm": 0.0}, "lowest_empty_state_shares": {"Si": 0.26, "O": 0.68, "Hf": 0.0, "La": 0.05, "Sm": 0.01}, "threshold_shift_V": -1.949, "largest_force_left_eV_per_angstrom": 0.101, "dopants": {"La": {"effective_coordination_number": 5.22, "oxygen_bond_angstrom": 2.423, "share_of_its_oxygens_on_Si": 0.41, "share_of_its_oxygens_on_Hf": 0.64}, "Sm": {"effective_coordination_number": 4.74, "oxygen_bond_angstrom": 2.319, "share_of_its_oxygens_on_Si": 0.62, "share_of_its_oxygens_on_Hf": 0.12}}, "Si_O_Si_bridges": 42, "oxygens_on_one_Si": 12, "O_O_bonds": 0}, "structure_from_the_learned_potentials": {"cell_angstrom": [10.5, 10.5, 30.0], "elements": "Si O O O O Si O Si O O O O O O O O Si O O O O Si Si O Si Si Si Si O O O O O O O O O Si O O O Si Si O O O Si O Si Si Si Si O O Si O O O O O O O Si Si O O Si Si O Si O O Hf O O O Hf O O Hf O Hf Hf Hf O O O Hf Hf Hf O O O O O O O O O O O Hf O Hf Hf O O O Hf Hf O Hf O Hf O O O O O Hf Hf O O O O O Hf O O O O Hf Hf O Hf O O O O O O O Hf Hf O O O O O O O O La Sm O O O La Sm La La La La O", "tags": "11111001100110100000000001110111011111111100100110011011011010110000000121211111112121121212121212212222112111111121222221222111221221112222122211111111111111111111", "positions_angstrom": [[0.109, 9.274, 10.917], [6.032, 3.587, 11.4], [6.704, 0.952, 12.3], [0.771, 7.876, 10.616], [4.142, 0.115, 10.608], [8.188, 0.898, 7.038], [1.486, 5.811, 5.389], [3.531, 0.824, 11.953], [2.963, 3.329, 15.996], [5.612, 6.841, 7.385], [10.018, 4.666, 8.648], [8.412, 3.386, 10.434], [2.264, 3.757, 13.303], [2.063, 1.444, 8.009], [9.051, 9.244, 10.403], [3.98, 1.221, 6.06], [5.26, 0.381, 6.631], [0.76, 6.857, 7.704], [5.217, 0.581, 8.231], [10.128, 4.132, 6.142], [8.543, 2.496, 7.364], [6.962, 6.324, 8.184], [1.515, 7.2, 6.298], [6.756, 0.891, 6.226], [4.861, 9.972, 9.339], [1.032, 6.499, 11.404], [9.685, 2.447, 10.799], [10.353, 9.631, 15.734], [9.312, 0.175, 6.063], [2.294, 1.766, 11.454], [7.658, 5.503, 12.012], [4.853, 7.559, 13.307], [3.102, 7.544, 6.512], [0.142, 9.672, 12.485], [4.418, 2.009, 12.621], [2.316, 6.55, 12.359], [6.312, 9.381, 10.018], [2.152, 4.244, 14.879], [1.21, 10.275, 10.244], [10.334, 1.746, 9.469], [6.694, 5.43, 9.571], [6.016, 2.355, 12.595], [1.259, 4.335, 6.102], [4.125, 8.691, 8.646], [1.418, 5.566, 10.079], [7.865, 5.227, 7.318], [2.407, 1.551, 6.378], [10.123, 6.298, 12.238], [8.635, 6.507, 12.927], [0.943, 5.465, 8.525], [9.067, 4.085, 7.397], [7.828, 9.164, 9.346], [7.895, 7.967, 12.967], [0.387, 9.993, 7.928], [10.166, 0.566, 13.168], [9.615, 0.144, 14.624], [1.448, 0.438, 5.682], [9.348, 1.32, 11.954], [0.938, 8.55, 15.127], [7.754, 7.709, 8.616], [0.291, 3.38, 11.559], [8.077, 10.421, 8.383], [7.265, 4.488, 10.81], [1.426, 2.672, 12.461], [0.643, 8.482, 5.745], [5.111, 9.277, 6.306], [0.287, 9.986, 6.304], [4.492, 8.036, 7.19], [2.027, 2.975, 5.645], [0.948, 0.635, 8.929], [1.867, 4.512, 7.605], [0.668, 4.432, 15.444], [8.48, 9.726, 23.073], [8.804, 8.055, 18.994], [4.599, 9.719, 24.559], [8.701, 2.754, 20.984], [9.813, 0.997, 20.484], [9.184, 8.656, 16.261], [5.767, 9.978, 20.322], [2.271, 6.243, 19.129], [6.304, 7.597, 19.543], [4.628, 8.164, 20.5], [0.645, 0.965, 24.17], [4.054, 4.97, 16.761], [7.364, 0.977, 22.79], [0.858, 6.314, 20.657], [0.912, 7.799, 18.492], [5.896, 0.972, 24.183], [7.749, 6.202, 19.139], [3.237, 6.21, 23.079], [5.828, 9.714, 14.798], [1.79, 9.712, 24.597], [6.385, 4.751, 19.538], [4.599, 6.214, 24.561], [8.273, 0.921, 19.089], [1.791, 6.21, 24.598], [0.636, 9.966, 19.898], [7.044, 6.226, 24.611], [1.794, 2.711, 24.597], [0.81, 4.865, 18.563], [4.649, 4.47, 22.596], [0.647, 7.963, 24.174], [4.645, 0.967, 22.598], [0.646, 4.462, 24.173], [2.141, 9.556, 18.112], [3.376, 0.609, 18.623], [4.602, 2.722, 24.552], [5.698, 5.755, 16.042], [7.435, 2.847, 18.84], [10.265, 8.107, 20.358], [3.344, 10.146, 13.016], [4.285, 0.957, 20.411], [3.287, 9.489, 16.412], [10.207, 4.447, 20.393], [9.892, 0.977, 22.586], [5.731, 2.344, 19.992], [9.896, 7.971, 22.59], [4.649, 7.962, 22.601], [9.849, 9.726, 24.544], [5.896, 4.472, 24.185], [8.482, 6.226, 23.079], [8.861, 2.79, 17.079], [7.367, 7.974, 22.793], [7.045, 2.723, 24.605], [7.042, 9.723, 24.602], [8.745, 9.661, 20.98], [4.702, 4.212, 20.435], [6.512, 9.647, 17.456], [2.118, 0.962, 22.782], [9.85, 6.22, 24.552], [0.447, 2.518, 19.773], [8.48, 2.726, 23.074], [3.235, 9.713, 23.08], [3.36, 9.711, 21.044], [7.384, 9.53, 19.23], [8.795, 4.395, 19.029], [9.894, 4.474, 22.59], [2.122, 7.961, 22.789], [7.367, 4.479, 22.795], [2.118, 4.462, 22.784], [3.381, 2.718, 20.978], [9.852, 2.722, 24.546], [5.898, 7.97, 24.188], [3.235, 2.714, 23.075], [6.163, 2.899, 17.271], [3.688, 4.627, 18.756], [8.642, 6.031, 14.476], [8.808, 6.207, 20.894], [6.345, 3.166, 13.943], [3.38, 8.081, 18.972], [2.632, 6.282, 17.082], [3.733, 6.191, 20.843], [7.558, 4.116, 15.677], [6.193, 9.365, 12.711], [0.626, 0.001, 16.909], [0.82, 1.651, 13.569], [8.198, 6.161, 17.172], [0.01, 6.573, 16.525], [3.065, 8.522, 14.417], [4.356, 5.529, 12.765], [5.067, 0.582, 16.484], [0.537, 2.703, 17.386], [7.058, 7.865, 15.742], [3.203, 5.505, 14.781]]}, "structure_after_r2SCAN": {"cell_angstrom": [10.5, 10.5, 30.0], "elements": "Si O O O O Si O Si O O O O O O O O Si O O O O Si Si O Si Si Si Si O O O O O O O O O Si O O O Si Si O O O Si O Si Si Si Si O O Si O O O O O O O Si Si O O Si Si O Si O O Hf O O O Hf O O Hf O Hf Hf Hf O O O Hf Hf Hf O O O O O O O O O O O Hf O Hf Hf O O O Hf Hf O Hf O Hf O O O O O Hf Hf O O O O O Hf O O O O Hf Hf O Hf O O O O O O O Hf Hf O O O O O O O O La Sm O O O La Sm La La La La O", "tags": "11111001100110100000000001110111011111111100100110011011011010110000000121211111112121121212121212212222112111111121222221222111221221112222122211111111111111111111", "positions_angstrom": [[0.115, 9.256, 10.88], [5.974, 3.55, 11.258], [6.721, 1.044, 12.359], [0.724, 7.85, 10.519], [4.149, 0.103, 10.595], [8.188, 0.898, 7.038], [1.486, 5.811, 5.389], [3.467, 0.799, 11.916], [3.019, 3.292, 15.781], [5.612, 6.841, 7.385], [10.018, 4.666, 8.648], [8.365, 3.322, 10.335], [2.276, 3.786, 13.109], [2.063, 1.444, 8.009], [9.05, 9.263, 10.385], [3.98, 1.221, 6.06], [5.26, 0.381, 6.631], [0.76, 6.857, 7.704], [5.217, 0.581, 8.231], [10.128, 4.132, 6.142], [8.543, 2.496, 7.364], [6.962, 6.324, 8.184], [1.515, 7.2, 6.298], [6.756, 0.891, 6.226], [4.861, 9.972, 9.339], [1.036, 6.505, 11.351], [9.645, 2.413, 10.75], [10.457, 9.614, 15.672], [9.312, 0.175, 6.063], [2.261, 1.752, 11.335], [7.67, 5.419, 11.942], [4.912, 7.453, 12.868], [3.102, 7.544, 6.512], [0.159, 9.66, 12.436], [4.354, 1.996, 12.547], [2.279, 6.609, 12.326], [6.318, 9.384, 9.972], [2.246, 4.261, 14.691], [1.233, 10.246, 10.214], [10.305, 1.714, 9.425], [6.667, 5.421, 9.538], [5.929, 2.403, 12.545], [1.259, 4.335, 6.102], [4.125, 8.691, 8.646], [1.474, 5.557, 10.048], [7.865, 5.227, 7.318], [2.407, 1.551, 6.378], [10.114, 6.222, 12.099], [8.657, 6.462, 12.807], [0.943, 5.465, 8.525], [9.067, 4.085, 7.397], [7.837, 9.164, 9.335], [7.963, 7.928, 12.803], [0.387, 9.993, 7.928], [10.197, 0.555, 13.117], [9.682, 0.135, 14.581], [1.448, 0.438, 5.682], [9.34, 1.296, 11.914], [1.007, 8.526, 15.034], [7.754, 7.709, 8.616], [0.245, 3.376, 11.466], [8.077, 10.421, 8.383], [7.241, 4.435, 10.741], [1.409, 2.679, 12.338], [0.643, 8.482, 5.745], [5.111, 9.277, 6.306], [0.287, 9.986, 6.304], [4.492, 8.036, 7.19], [2.027, 2.975, 5.645], [0.948, 0.635, 8.929], [1.867, 4.512, 7.605], [0.766, 4.487, 15.246], [8.744, 9.672, 22.857], [9.026, 7.966, 18.803], [4.863, 9.665, 24.343], [8.957, 2.706, 20.78], [10.024, 0.955, 20.27], [9.279, 8.647, 16.192], [6.016, 9.912, 20.116], [2.495, 6.204, 18.93], [6.507, 7.553, 19.263], [4.863, 8.114, 20.282], [0.909, 0.911, 23.954], [4.206, 4.904, 16.553], [7.629, 0.923, 22.574], [1.102, 6.251, 20.468], [1.118, 7.756, 18.329], [6.161, 0.918, 23.968], [7.944, 6.137, 18.969], [3.501, 6.156, 22.863], [5.635, 9.435, 14.685], [2.054, 9.658, 24.381], [6.595, 4.686, 19.346], [4.863, 6.16, 24.345], [8.479, 0.882, 18.886], [2.056, 6.156, 24.382], [0.863, 9.918, 19.732], [7.309, 6.172, 24.395], [2.058, 2.657, 24.381], [1.005, 4.845, 18.347], [4.913, 4.416, 22.38], [0.912, 7.909, 23.958], [4.91, 0.913, 22.382], [0.91, 4.408, 23.957], [2.292, 9.545, 18.05], [3.627, 0.583, 18.441], [4.866, 2.668, 24.336], [5.824, 5.773, 15.904], [7.636, 2.803, 18.593], [10.477, 8.035, 20.174], [3.261, 10.126, 12.956], [4.548, 0.908, 20.223], [3.326, 9.501, 16.318], [10.431, 4.39, 20.176], [10.156, 0.923, 22.37], [5.958, 2.289, 19.763], [10.161, 7.917, 22.374], [4.914, 7.908, 22.385], [10.114, 9.672, 24.328], [6.16, 4.418, 23.97], [8.747, 6.172, 22.863], [8.972, 2.77, 16.849], [7.632, 7.92, 22.577], [7.309, 2.669, 24.39], [7.306, 9.669, 24.387], [8.976, 9.611, 20.759], [4.907, 4.157, 20.219], [6.706, 9.67, 17.265], [2.383, 0.908, 22.566], [10.115, 6.166, 24.336], [0.655, 2.457, 19.515], [8.745, 2.672, 22.859], [3.499, 9.659, 22.864], [3.603, 9.659, 20.824], [7.62, 9.481, 19.011], [9.013, 4.34, 18.829], [10.158, 4.42, 22.374], [2.387, 7.907, 22.573], [7.631, 4.425, 22.579], [2.383, 4.408, 22.568], [3.617, 2.662, 20.766], [10.117, 2.668, 24.33], [6.162, 7.916, 23.972], [3.499, 2.66, 22.859], [6.276, 2.882, 17.061], [3.886, 4.582, 18.54], [8.697, 6.017, 14.353], [9.048, 6.155, 20.695], [6.157, 3.358, 13.811], [3.582, 8.043, 18.784], [2.845, 6.273, 16.868], [3.974, 6.136, 20.624], [7.643, 4.108, 15.483], [6.219, 9.314, 12.558], [0.732, 0.002, 16.822], [0.83, 1.679, 13.48], [8.326, 6.077, 17.0], [0.118, 6.56, 16.411], [3.22, 8.36, 14.363], [4.361, 5.453, 12.462], [5.105, 0.53, 16.368], [0.68, 2.691, 17.157], [7.154, 7.815, 15.667], [3.353, 5.466, 14.579]]}, "notes_on_the_results": {"known_limit": "Where our DFT code holds a lanthanide's 4f shell in the core, it uses pslibrary's PAW files with an added f projector. That projector was set by agreement with VASP, so a repeat in VASP isn't wholly independent. "}, "run_times": ["melt and quench of 2 cells with the learned potential PET-MAD, 64 runs (164 atoms): 2,258 to 6,462 s each on 4 vCPUs (AMD EPYC, Intel Xeon).", "r²SCAN relaxation in our DFT code, 128 runs (164 atoms): 135 to 974 s each on 16 vCPUs (AMD EPYC, Intel Xeon).", "HSE06 single point in our DFT code, 4 runs (164 atoms): 419 to 680 s each on 16 vCPUs (AMD EPYC, Intel Xeon)."]}